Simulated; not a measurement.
{"formula": "NbSe3", "space_group": "P2_1/m", "property": "phonon-limited electrical resistivity", "method": {"name": "Harmonic phonons and their coupling to the electrons by linear response in PBEsol, without spin–orbit coupling, and then the Boltzmann equation, whose result our own script scales to the converged plasma energy", "program": "dft", "known_error": "In our tests on 16 compounds, which were without spin–orbit coupling, it gave 0.45 to 1.6 times the measured resistivities, and typically 0.75 times."}, "notes": ["The mesh of phonons stands for a supercell 12 Å wide. The electrons' smearing of 0.4 eV, with which the phonons were calculated, can hide a weak charge-density wave. For the sums over the Fermi surface, the phonons and their coupling were interpolated onto a much denser mesh.", "The resistivity that is given without an axis is the inverse of the conductivity's mean over directions, the mean free path is a mean too, and the plasma energy a root mean square.", "In our tests on 19 superconductors, which were without spin–orbit coupling, λ in PBEsol missed the value inferred from experiment by a factor of 1.4 on average.", "It's in PBEsol since the DFT code's linear response in r²SCAN, as we've set it up, could have outlasted the time that we give a run."], "caution": "Some of these results are doubtful; see the notes after them.", "structure": {"cell": {"a": 10.087, "b": 3.495, "c": 15.586, "beta": 108.17}, "sites": [["Nb", "2e", 0.0351, 0.25, 0.3825], ["Nb", "2e", 0.3338, 0.25, 0.0389], ["Nb", "2e", 0.3886, 0.25, 0.7066], ["Se", "2e", 0.1235, 0.25, 0.5671], ["Se", "2e", 0.406, 0.25, 0.2241], ["Se", "2e", 0.4619, 0.25, 0.906], ["Se", "2e", 0.5807, 0.25, 0.4124], ["Se", "2e", 0.7551, 0.25, 0.586], ["Se", "2e", 0.7784, 0.25, 0.2518], ["Se", "2e", 0.8281, 0.25, 0.0754], ["Se", "2e", 0.8394, 0.25, 0.9254], ["Se", "2e", 0.934, 0.25, 0.7368]], "relaxed_in": "r²SCAN+rVV10", "starting_structure": "a measured one from the Crystallography Open Database"}, "values": {"resistivity_300K_microohm_cm": 250, "principal_resistivity_300K_microohm_cm": [120, 380, 1300], "directions_of_principal_resistivity": ["along b", "at 2° to a", "at 21° to c"], "resistivity_rise_300K_percent_per_K": 0.35, "resistivity_77K_microohm_cm": 46, "resistivity_of_8nm_wire_along_best_of_three_axes_300K_microohm_cm": 140, "current_weighted_mean_free_path_300K_nm": 2.9, "drude_lifetime_300K_fs": 6.4, "electronic_thermal_conductivity_by_wiedemann_franz_300K_W_per_m_K": 2.9, "plasma_energy_eV": 1.7, "principal_plasma_energy_eV": [0.63, 1.1, 2.8], "directions_of_principal_plasma_energy": ["at 21° to c", "at 2° to a", "along b"], "root_mean_square_fermi_speed_1e6_m_per_s": 0.37, "states_of_both_spins_at_fermi_level_per_eV_per_atom": 0.18, "electron_phonon_coupling_lambda": 0.46, "transport_electron_phonon_coupling": 0.74, "phonon_energy_below_which_half_of_the_transport_coupling_lies_meV": 11, "phonon_energy_below_which_half_of_the_resistivity_at_77K_lies_meV": 9.5}, "measured": ["Measured: plasma energy 1.15 eV (along chain direction)."], "ground_state": {"method": "r²SCAN+rVV10", "program": "dft", "energy_above_hull_meV_per_atom": 0, "magnetic_order": "none"}, "notes_on_the_results": {"notes": ["The values aren't for the structure given, but for the one to which it relaxes again in PBEsol without dispersion forces, where its volume is 2.5% smaller.", "In μΩ cm, the resistivity is 1207 times the transport coupling, λ_tr, over the square of the plasma energy in eV, times 0.97 for how fully 300 K excites the phonons, and times 0.88 for the rest: the current favours the states that scatter least, and the bands change within kT of the Fermi level. The rise with temperature and the value at 77 K are by Ziman's formula, which at 77 K lay 10 to 80% above the full Boltzmann equation in our tests.", "The mean free path is so short that a real crystal's resistivity would begin to saturate, below the value given. The wire is a square one along b, the best of three directions at right angles, whose walls scatter every electron diffusely. Wires in other directions may differ: in our two tests on cubic metals, they gave up to 7% more in NiAl, and about twice as much in ReO₃.", "The mean free path isn't scaled to the converged plasma energy, and its convergence with the mesh for the Fermi surface wasn't checked. With an eighth of the points on the mesh for the Fermi surface, the resistivity comes out within 1%, and the wire's differs by 1%. The full mesh's density of states is within 3% of the converged one. The phonons' own mesh wasn't refined. At q = (0, 0, 0.5), q = (0, 0.5, 0.5), q = (0.5, 0, 0), q = (0.5, 0, −0.5), q = (0.5, 0.5, 0) and q = (0.5, 0.5, −0.5) in the reciprocal axes of the cell that is given, where a distortion would double the primitive cell, the phonons are merely interpolated, so an instability there could be missed."]}, "run_times": {"this_property": ["PBEsol single point (24 atoms, 24 k-points): 17 s on 4 vCPUs (AMD EPYC).", "PBEsol relaxation, 2 runs (24 atoms): 34 s (72 k-points, 9 steps) and 41 s (168 k-points, 6 steps) on 16 vCPUs (AMD EPYC).", "PBEsol DFPT electron–phonon coupling with its ground state, Boltzmann resistivity and Eliashberg equations (24 atoms, 108 k-points, 4-point q-mesh, 2,048-point fine k- and q-mesh): 2.1 h on 60 vCPUs (Intel Xeon).", "Together these used 125 vCPU-hours."]}}